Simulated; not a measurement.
{"formula": "YAuS2", "space_group": "R-3m", "property": "point defect", "of": {"defect": "interstitial Au"}, "method": {"name": "r²SCAN+rVV10 supercell at one k-point, searched from several starting structures in PBEsol, corrected for its size, and set against HSE06's band edges", "program": "VASP 6.6.1, with our DFT code for the band edges and the permittivity, and pydefect 0.10.1 for the correction"}, "notes": ["Charges from +3 to −1 were calculated, in a supercell of 48 atoms whose images lie 11.2 Å apart. There, at one mean-value k-point, away from Γ, VASP relaxed 13 defect structures with PBEsol, and then, with r²SCAN+rVV10, the best at each charge that the defect held. A relaxation stops, often at its first step in the second functional, once it is predicted to gain under 4 meV more in the first or 8 meV in the second, and that gain is counted. One that runs out of steps may have up to 50 meV left. The size correction (after Kumagai and Oba) uses a static permittivity of 9.0 to 10.0 by axis.", "Where Au has a partly filled d or f shell, its levels are less sure, since r²SCAN misplaces such a shell.", "The remaining notes are on the crystal's structure and ground state.", "The gap in r²SCAN+rVV10 is typically 20 to 30% too narrow, by our tests.", "With spin–orbit coupling a gap in r²SCAN+rVV10 is usually too narrow, so it needn't be nearer the real one than the gap without."], "caution": "Some of these results are doubtful; see the notes after them.", "values": {"host_band_gap_eV": 2.76, "stable_charges": null, "transition_levels": [{"charges": "+1/0", "above_valence_band_eV": null, "below_conduction_band_eV": null}, {"charges": "0/-1", "above_valence_band_eV": null, "below_conduction_band_eV": null}], "formation_energy_with_fermi_level_at_valence_band_top_eV": {"+2": 0.59, "+1": -0.12, "0": null, "-1": 3.61}, "formation_energy_with_fermi_level_in_mid_gap_eV": null, "growth_for_these_energies": {"favours_the_defect": "most", "chemical_potentials_from_elements_at_0_K_eV": {"Au": 0.0}, "in_equilibrium_with": ["the phases into which the crystal would decompose, in its place", "elemental Au"]}, "unpaired_electrons": {"+1": 0, "0": 1, "-1": 0}}, "structure": {"cell": {"a": 4.06, "c": 22.081}, "sites": [["Y", "3a", 0, 0, 0], ["Au", "3b", 0, 0, 0.5], ["S", "6c", 0, 0, 0.3968]], "relaxed_in": "r²SCAN+rVV10", "starting_structure": "a calculated one from the Alexandria database"}, "ground_state": {"method": "r²SCAN+rVV10", "program": "our DFT code", "energy_above_hull_meV_per_atom": 78, "magnetic_order": "none"}, "notes_on_the_results": {"notes": ["Aligned by the mean electrostatic potential, HSE06's valence-band top lies 0.41 eV below r²SCAN+rVV10's, and its conduction-band bottom 0.28 eV above r²SCAN+rVV10's, whose gap is 2.06 eV with the supercell's settings. These values leave out spin–orbit coupling, which narrows the ground state's gap by 0.18 eV. Unless it is said below, a deep level stays put while those edges move, so its depth changes by that edge's shift.", "The charges' crossing (+1/−1) lies 1.87 eV above the valence-band top.", "At a charge of +1, it has 3 S at 2.55 to 2.58 Å and 3 Au at 2.85 Å. At a charge of −1, it has 2 S at 2.38 to 2.46 Å and 2 Au at 2.56 to 2.62 Å, and 2 Au atoms have moved 1.4 to 1.5 Å off their sites. At a charge of 0 the defect has the localised electron. 30% of its orbital is on one Au, with 21% in all on three more Au and 23% in all on three S nearby. The first Au's 3 bonds to S, of 2.55 to 2.58 Å, lengthen by between 0.29 and 0.40 Å. The Au moves 0.28 Å relative to those neighbours.", "These energies put the crystal 78 meV per atom above its competing phases of other formulas, so it is taken as level with them, which narrows the chemical potentials' range or fixes them.", "The following capture's numbers are only for information, and aren't settled, since the energy of one of its two charges isn't. At a charge of 0 the defect can capture a hole from the valence-band top, which frees 1.76 eV. The atoms then move, by 9.4 amu^½ Å in mass-weighted distance, and give 0.78 eV to phonons, so the emission peaks at 0.98 eV. Of that relaxation, 0.15 eV is the correction for the cell's size, mostly for the ions' polarisation beyond it. The motion and its forces are only those within the cell. By the forces that set off that motion, the phonons' mean energy is 22 meV, and so the Huang–Rhys factor is 35. That makes the band 0.31 eV wide at half its height in the cold, and 0.49 eV at 300 K. The two states' parabolas cross 0.31 eV up, which is the classical barrier to capture without light. Any error in HSE06's gap passes into these energies.", "At a charge of 0 the electron is loosely trapped. In our tests such ones came out up to 1.1 eV deeper than in HSE06, so that charge's energy and levels aren't settled. That charge may be the lowest in mid-gap, so the energy there isn't settled.", "These numbers aren't settled, and are only for information. The charges that came out stable are +1, 0 and −1. With the Fermi level at the valence-band top, the formation energy came out at 1.64 eV at a charge of 0. A localised carrier's energy is from an orbital of the distorted cell without it, and moves with its band edge from r²SCAN to HSE06. Counted from the valence-band top, the runs put the level (+1/0) at 1.76 eV and the level (0/−1) at 1.98 eV. In mid-gap the formation energy came out at 1.26 eV.", "With the Fermi level at the valence-band top, the formation energy is 1.47 eV at a charge of +3. By these runs that charge is never stable, and in a larger cell the defect may not keep it.", "With the Fermi level less than 0.12 eV above the valence-band top its energy is below zero, so it would form until it had pushed the Fermi level back. No growth is in equilibrium with so unstable a crystal. Its own atoms' chemical potentials are on average 0.08 eV higher than those that are used, and one element's may be many times that, which would shift the formation energies, but not the levels.", "At a charge of +2, where it isn't stable, the last carriers may be the band's own, which only so small a cell holds near the defect. Only its likeliest places were calculated, so a lower one may have been missed. Only the nearest neighbours are listed, so longer bonds may be left out. HSE06 often makes so wide a gap too narrow, by a few tenths of an eV or, in the widest, by over 2 eV, so levels may lie further from one edge or both than is given, and one just inside the true gap may be missed. The edges' error also passes into the formation energies of charged states, and of those with a shallow or localised carrier.", "The remaining notes are on the crystal's structure and ground state.", "Another structure of this formula, one built by analogy with a form of YCuS₂, in space group Pnma, lies 37 meV per atom below the crystal."], "on_the_method": {"known_error": "This sort of defect wasn't checked systematically, but donors' levels deeper than 0.1 eV were 0.4 eV from measured ones on average, and anion vacancies' 0.6 eV; formation energies were 0.5 eV off for Schottky and Frenkel pairs, nearly all in halides, and a like calculation of neutral oxygen vacancies was 0.8 eV off."}}, "run_times": {"this_property": ["Our DFT code, r²SCAN single point, 2 runs (4 atoms): 4 s (100 k-points) and 7 s (400 k-points) on 4 vCPUs (AMD EPYC).", "Our DFT code, r²SCAN single point with band energies, 4 runs (4 atoms): from 5 s (100 k-points, bands at 18 k-points) to 7 s (196 k-points, bands at 4 k-points) on 4 vCPUs, summing to 24 s.", "Our DFT code, HSE06 single point with band energies (4 atoms, 100 k-points, bands at 4 k-points): 24 s on 16 vCPUs (Intel Xeon).", "Our DFT code, r²SCAN DFPT Γ-point phonons, permittivity and Born charges with their ground state (4 atoms, 196 k-points, further k-points of its own for the field's response): 47 s on 4 vCPUs (Intel Xeon).", "pydefect, finite-size charge corrections, 23 runs: 2 to 3 s each on 4 vCPUs (AMD EPYC), summing to 54 s.", "Its runs, timed or not, include those on the perfect crystal, and any on an element, but not those behind its hull of competing phases."]}}